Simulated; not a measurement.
{"series": "Wet etching by H₂SO₄, with 3 further water molecules: Si(OSiH₃)–OSiH₃, with OH or F on the centre", "what_changes": "the number of F groups on the centre", "about": "These values are gathered from the members' own records, and the series may have further members that aren't given here. A pair of members is compared in the methods that have both. The methods disagree on it if two put it in opposite orders, each by more than any stated margin, and it's otherwise too close to tell if one is within that margin. Signs are counted likewise. A percentage is null where the mean size is within the margin. Agreement between methods doesn't show that they're right.", "quantities": [{"quantity": "the free-energy barrier at 25 °C, in kJ/mol, as the largest rise from the separate reactants, their complex or an intermediate", "methods_and_checks": ["Each cluster is a free molecule, whose name gives the bond that breaks after a dash, or as atoms 1 and 2 of its SMILES, and one step's rate isn't a film's etch rate. The functionals' values are def2-TZVPD single points by PySCF 2.15.1, in SMD water unless another continuum is named, on B3LYP-D4's structures, which a learned potential proposed, and with B3LYP-D4's vibrations. Any CCSD(T) is Psi4 1.11's DLPNO, with MP2's correction to the basis limit and ωB97M-V's solvation. The separate reactants are the cluster alone, and the etchant with its waters, each at 1 mol/L but for water, which is pure. Every method's barrier is along the path whose top is the lowest found by ωB97M-V, though it may start from a minimum beside that path, and every method's highest free energy is on that same path, which needn't be the lowest by the other methods. These calculations missed their check against measurements. ωB97M-V's barriers are 13 kJ/mol (17%) off on average for molecules in water, and order 49 of 53 clearly different pairs rightly, but its differences are about as far off as the measured ones are large. Against films' etch rates it's 27 kJ/mol (30%) off for Si, Ge and their compounds, and 44 (54%) too low for metals' oxides. It orders only 24 of 35 clear pairs of films rightly, and wrongly makes nitride faster than silica in dilute HF, and Ge slower than Si in H₂O₂.", "The etchant's parts start together, and the cost of bringing them together from a dilute bath is left out."], "members": [{"member": "Si(OSiH₃)(OH)₂–OSiH₃", "note": "Associative. Its zero leaves out the coming together of HSO₄⁻ and H₃O⁺ from a dilute bath, whose free energy is +21 kJ/mol by ωB97M-V at 1 mol/L, from three waters round each.", "ωB97M-V": 70.3, "PBE0-D3(BJ)": 72.8, "r²SCAN-D4": 70.3, "LC-ωPBE-D3(BJ)": 72.1, "ωB97M-V in C-PCM": 73.9}, {"member": "Si(OSiH₃)F₂–OSiH₃", "note": "Associative. Its zero leaves out the coming together of HSO₄⁻ and H₃O⁺ from a dilute bath, whose free energy is +21 kJ/mol by ωB97M-V at 1 mol/L, from three waters round each.", "ωB97M-V": 70.5, "PBE0-D3(BJ)": 73.5, "r²SCAN-D4": 69.0, "LC-ωPBE-D3(BJ)": 70.7, "ωB97M-V in C-PCM": 72.9}], "agreement": {"margin": 4.0, "all methods": {"on_each_member's_sign": {"agree": 2, "disagree": 0}, "on_each_pair's_order": {"agree": 0, "disagree": 0, "too_close_to_tell": 1}}, "PBE0-D3(BJ) against ωB97M-V": {"on_each_member's_sign": {"agree": 2, "disagree": 0}, "on_each_pair's_order": {"agree": 0, "disagree": 0, "too_close_to_tell": 1}, "mean_difference": 2.75, "mean_absolute_difference_as_percent_of_the_mean_size": 3.9, "mean_absolute_difference_in_changes_between_members_as_percent_of_their_mean_size": null}, "r²SCAN-D4 against ωB97M-V": {"on_each_member's_sign": {"agree": 2, "disagree": 0}, "on_each_pair's_order": {"agree": 0, "disagree": 0, "too_close_to_tell": 1}, "mean_difference": -0.75, "mean_absolute_difference_as_percent_of_the_mean_size": 1.1, "mean_absolute_difference_in_changes_between_members_as_percent_of_their_mean_size": null}, "LC-ωPBE-D3(BJ) against ωB97M-V": {"on_each_member's_sign": {"agree": 2, "disagree": 0}, "on_each_pair's_order": {"agree": 0, "disagree": 0, "too_close_to_tell": 1}, "mean_difference": 1.0, "mean_absolute_difference_as_percent_of_the_mean_size": 1.4, "mean_absolute_difference_in_changes_between_members_as_percent_of_their_mean_size": null}, "ωB97M-V in C-PCM against ωB97M-V": {"on_each_member's_sign": {"agree": 2, "disagree": 0}, "on_each_pair's_order": {"agree": 0, "disagree": 0, "too_close_to_tell": 1}, "mean_difference": 3.0, "mean_absolute_difference_as_percent_of_the_mean_size": 4.3, "mean_absolute_difference_in_changes_between_members_as_percent_of_their_mean_size": null}}}, {"quantity": "the path's highest free energy above the separate reactants at 25 °C, in kJ/mol", "methods_and_checks": ["Each cluster is a free molecule, whose name gives the bond that breaks after a dash, or as atoms 1 and 2 of its SMILES, and one step's rate isn't a film's etch rate. The functionals' values are def2-TZVPD single points by PySCF 2.15.1, in SMD water unless another continuum is named, on B3LYP-D4's structures, which a learned potential proposed, and with B3LYP-D4's vibrations. Any CCSD(T) is Psi4 1.11's DLPNO, with MP2's correction to the basis limit and ωB97M-V's solvation. The separate reactants are the cluster alone, and the etchant with its waters, each at 1 mol/L but for water, which is pure. Every method's barrier is along the path whose top is the lowest found by ωB97M-V, though it may start from a minimum beside that path, and every method's highest free energy is on that same path, which needn't be the lowest by the other methods. These calculations missed their check against measurements. ωB97M-V's barriers are 13 kJ/mol (17%) off on average for molecules in water, and order 49 of 53 clearly different pairs rightly, but its differences are about as far off as the measured ones are large. Against films' etch rates it's 27 kJ/mol (30%) off for Si, Ge and their compounds, and 44 (54%) too low for metals' oxides. It orders only 24 of 35 clear pairs of films rightly, and wrongly makes nitride faster than silica in dilute HF, and Ge slower than Si in H₂O₂.", "The etchant's parts start together, and the cost of bringing them together from a dilute bath is left out."], "members": [{"member": "Si(OSiH₃)(OH)₂–OSiH₃", "ωB97M-V": 70.3, "PBE0-D3(BJ)": 72.8, "r²SCAN-D4": 70.3, "LC-ωPBE-D3(BJ)": 72.1, "ωB97M-V in C-PCM": 73.9}, {"member": "Si(OSiH₃)F₂–OSiH₃", "ωB97M-V": 70.5, "PBE0-D3(BJ)": 73.5, "r²SCAN-D4": 69.0, "LC-ωPBE-D3(BJ)": 70.7, "ωB97M-V in C-PCM": 72.9}], "agreement": {"margin": 4.0, "all methods": {"on_each_member's_sign": {"agree": 2, "disagree": 0}, "on_each_pair's_order": {"agree": 0, "disagree": 0, "too_close_to_tell": 1}}, "PBE0-D3(BJ) against ωB97M-V": {"on_each_member's_sign": {"agree": 2, "disagree": 0}, "on_each_pair's_order": {"agree": 0, "disagree": 0, "too_close_to_tell": 1}, "mean_difference": 2.75, "mean_absolute_difference_as_percent_of_the_mean_size": 3.9, "mean_absolute_difference_in_changes_between_members_as_percent_of_their_mean_size": null}, "r²SCAN-D4 against ωB97M-V": {"on_each_member's_sign": {"agree": 2, "disagree": 0}, "on_each_pair's_order": {"agree": 0, "disagree": 0, "too_close_to_tell": 1}, "mean_difference": -0.75, "mean_absolute_difference_as_percent_of_the_mean_size": 1.1, "mean_absolute_difference_in_changes_between_members_as_percent_of_their_mean_size": null}, "LC-ωPBE-D3(BJ) against ωB97M-V": {"on_each_member's_sign": {"agree": 2, "disagree": 0}, "on_each_pair's_order": {"agree": 0, "disagree": 0, "too_close_to_tell": 1}, "mean_difference": 1.0, "mean_absolute_difference_as_percent_of_the_mean_size": 1.4, "mean_absolute_difference_in_changes_between_members_as_percent_of_their_mean_size": null}, "ωB97M-V in C-PCM against ωB97M-V": {"on_each_member's_sign": {"agree": 2, "disagree": 0}, "on_each_pair's_order": {"agree": 0, "disagree": 0, "too_close_to_tell": 1}, "mean_difference": 3.0, "mean_absolute_difference_as_percent_of_the_mean_size": 4.3, "mean_absolute_difference_in_changes_between_members_as_percent_of_their_mean_size": null}}}, {"quantity": "the free energy of the whole reaction with the neutral reagent, between separate molecules with no explicit water at 25 °C, in kJ/mol", "methods_and_checks": ["Each cluster is a free molecule, whose name gives the bond that breaks after a dash, or as atoms 1 and 2 of its SMILES, and one step's rate isn't a film's etch rate. The functionals' values are def2-TZVPD single points by PySCF 2.15.1, in SMD water unless another continuum is named, on B3LYP-D4's structures, which a learned potential proposed, and with B3LYP-D4's vibrations. Any CCSD(T) is Psi4 1.11's DLPNO, with MP2's correction to the basis limit and ωB97M-V's solvation. The separate reactants are the cluster alone, and the etchant with its waters, each at 1 mol/L but for water, which is pure.", "Against eight measured equilibria, ωB97M-V's net reactions are 28 kJ/mol (109%) too favourable for the four in which HF replaces a borate's OH, and 6 (47%) off on average for the rest."], "members": [{"member": "Si(OSiH₃)(OH)₂–OSiH₃", "ωB97M-V": 21.0, "PBE0-D3(BJ)": 22.1, "r²SCAN-D4": 21.6, "LC-ωPBE-D3(BJ)": 21.7, "CCSD(T)": 21.8, "ωB97M-V in C-PCM": 21.3}, {"member": "Si(OSiH₃)F₂–OSiH₃", "ωB97M-V": 41.7, "PBE0-D3(BJ)": 42.8, "r²SCAN-D4": 41.6, "LC-ωPBE-D3(BJ)": 42.6, "CCSD(T)": 42.8, "ωB97M-V in C-PCM": 41.4}], "agreement": {"margin": 4.0, "all methods": {"on_each_member's_sign": {"agree": 2, "disagree": 0}, "on_each_pair's_order": {"agree": 1, "disagree": 0}}, "PBE0-D3(BJ) against ωB97M-V": {"on_each_member's_sign": {"agree": 2, "disagree": 0}, "on_each_pair's_order": {"agree": 1, "disagree": 0}, "mean_difference": 1.1, "mean_absolute_difference_as_percent_of_the_mean_size": 3.5, "mean_absolute_difference_in_changes_between_members_as_percent_of_their_mean_size": 0.0}, "r²SCAN-D4 against ωB97M-V": {"on_each_member's_sign": {"agree": 2, "disagree": 0}, "on_each_pair's_order": {"agree": 1, "disagree": 0}, "mean_difference": 0.25, "mean_absolute_difference_as_percent_of_the_mean_size": 1.1, "mean_absolute_difference_in_changes_between_members_as_percent_of_their_mean_size": 3.4}, "LC-ωPBE-D3(BJ) against ωB97M-V": {"on_each_member's_sign": {"agree": 2, "disagree": 0}, "on_each_pair's_order": {"agree": 1, "disagree": 0}, "mean_difference": 0.8, "mean_absolute_difference_as_percent_of_the_mean_size": 2.6, "mean_absolute_difference_in_changes_between_members_as_percent_of_their_mean_size": 1.0}, "CCSD(T) against ωB97M-V": {"on_each_member's_sign": {"agree": 2, "disagree": 0}, "on_each_pair's_order": {"agree": 1, "disagree": 0}, "mean_difference": 0.95, "mean_absolute_difference_as_percent_of_the_mean_size": 3.0, "mean_absolute_difference_in_changes_between_members_as_percent_of_their_mean_size": 1.4}, "ωB97M-V in C-PCM against ωB97M-V": {"on_each_member's_sign": {"agree": 2, "disagree": 0}, "on_each_pair's_order": {"agree": 1, "disagree": 0}, "mean_difference": 0.0, "mean_absolute_difference_as_percent_of_the_mean_size": 1.0, "mean_absolute_difference_in_changes_between_members_as_percent_of_their_mean_size": 2.9}}}]}